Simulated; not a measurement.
{"formula": "Ti2Ni3Si4", "space_group": "Cmce", "property": "electric field gradients and quadrupole couplings", "method": {"name": "r²SCAN", "program": "our DFT code", "known_error": "In our tests on 74 crystals, 83 quadrupole couplings of various elements lay typically 10% from the measured ones, and within 25% four times in five, though small ones can be far off."}, "notes": ["The gradients are for atoms at rest. Vzz is the tensor's principal value of largest size. A coupling is the size of eQVzz/h, for the isotope's tabulated quadrupole moment Q (Stone, IAEA, INDC(NDS)-0833, 2021). A site's number counts its element's sites in the structure's order."], "caution": "Some of these results are doubtful; see the notes after them.", "values": {"sites": {"Ti": {"Vzz_1e21_V_per_m2": -3.7, "asymmetry": 0.8, "Vzz_axis": "at 44° to its shortest bond (to Si)", "isotope": "49Ti", "quadrupole_coupling_size_MHz": 22.1, "highest_NQR_line_MHz": 4.41}, "Ni1": {"Vzz_1e21_V_per_m2": -1.51, "asymmetry": 0.11, "isotope": "61Ni", "quadrupole_coupling_size_MHz": 5.92, "highest_NQR_line_MHz": 2.97}, "Ni2": {"Vzz_1e21_V_per_m2": -2.0, "asymmetry": 0.28, "isotope": "61Ni", "quadrupole_coupling_size_MHz": 7.85, "highest_NQR_line_MHz": 3.97}, "Si1": {"Vzz_1e21_V_per_m2": 3.0, "asymmetry": 0.06}, "Si2": {"Vzz_1e21_V_per_m2": -1.79, "asymmetry": 0.36}}}, "structure": {"cell": {"a": 5.032, "b": 13.348, "c": 6.654}, "sites": [["Ti", "8f", 0, 0.0987, 0.4009], ["Ni", "4a", 0, 0, 0], ["Ni", "8e", 0.25, 0.2673, 0.25], ["Si", "8e", 0.25, 0.4369, 0.25], ["Si", "8f", 0, 0.178, 0.0243]], "relaxed_in": "r²SCAN", "starting_structure": "a guess, made by putting other elements into another crystal's structure, and relaxing or resizing it with learned potentials"}, "ground_state": {"method": "r²SCAN", "program": "our DFT code", "energy_above_hull_meV_per_atom": 0, "magnetic_order": "none"}, "notes_on_the_results": {"notes": ["The gradient at Ni1 and Ni2 is less sure than the known error says. In our repeats of gradients over 0.3 × 10²¹ V/m² that passed our other checks, our DFT code's and VASP's sizes differed by over a quarter at 17 of 48 sites of Ni and 12 of 44 of Ir, against 4% of all others.", "At Ni1, Ni2, Si1 and Si2, a coarser mesh of k-points may change the gradient by up to a quarter, or by 0.04 × 10²¹ V/m² where it is small."]}, "run_times": {"this_property": ["Our DFT code, r²SCAN single point with electric field gradients, 2 runs (18 atoms): 15 s (384 k-points) and 27 s (900 k-points) on 16 vCPUs (AMD EPYC)."]}}